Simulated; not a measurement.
{"formula": "La4Sb2PN2", "space_group": "C2/m", "property": "plasma frequency and Fermi velocity", "method": {"name": "r²SCAN+rVV10", "program": "The DFT code and BoltzTraP2 26.3.1", "known_error": "In our tests on 28 metals, its plasma frequencies missed the measured ones by 13% in the median and were mostly too high, most of all in the magnets Fe and FeSn, at 1.7 and 2.6 times the measured."}, "notes": ["BoltzTraP2 interpolated the bands from 637 irreducible k-points. The sums over the Fermi surface are at 300 K, without spin–orbit coupling. The plasma frequency is Drude's, unscreened. All electrons are taken to have one mean free path λ, which isn't calculated. Correlations that make electrons heavier are left out."], "values": {"plasma_frequency_eV": 1.83, "rms_fermi_velocity_1e5_m_per_s": 3.65, "resistivity_times_mean_free_path_1e-16_ohm_m2": 63.9, "lowest_plasma_frequency_eV": 0.75, "highest_plasma_frequency_eV": 2.81, "resistivity_times_mean_free_path_along_best_axis_1e-16_ohm_m2": 36.2, "resistivity_times_mean_free_path_along_worst_axis_1e-16_ohm_m2": 176}, "structure": {"cell": {"a": 15.939, "b": 4.214, "c": 8.933, "beta": 118.41}, "sites": [["La", "4i", 0.2214, 0, 0.1365], ["La", "4i", 0.4796, 0, 0.2081], ["Sb", "4i", 0.0974, 0, 0.5567], ["P", "2a", 0, 0, 0], ["N", "4i", 0.3236, 0, 0.016]], "relaxed_in": "r²SCAN+rVV10", "starting_structure": "a calculated one from the Alexandria database"}, "ground_state": {"method": "r²SCAN+rVV10", "program": "dft", "energy_above_hull_meV_per_atom": 143, "magnetic_order": "none"}, "notes_on_the_results": {"notes": ["The plasma frequency is 2.81 eV along b, 1.28 at 9° from c and 0.75 at 9° from the normal to the bc plane, with a root mean square of 1.83. On their own k-mesh, these sums have 0.28 states per eV and atom at the Fermi level.", "The resistivity times λ is 36.2 × 10⁻¹⁶ Ω m² along b, 73.2 at 7° from c and 176 at 7° from the normal to the bc plane, with a harmonic mean of 63.9."]}, "run_times": {"this_property": ["r²SCAN+rVV10 single point with band energies, 5 runs (9 atoms, 200 k-points): from 13 s (bands at 88 k-points) to 32 s (bands at 637 k-points) on 16 vCPUs (AMD EPYC), summing to 96 s.", "BoltzTraP2, band interpolation and Boltzmann transport, 3 runs (9 atoms, 3 bands): from 3 s (88 irreducible k-points) to 4 s (637 irreducible k-points) on 4 vCPUs (AMD EPYC), summing to 10 s.", "Together these used 26 vCPU-minutes."]}}